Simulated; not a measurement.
{"material": "amorphous SiO₂/largely crystalline HfO₂ with an oxide layer of 50% Nb and 50% Y", "family": "dipole layers between amorphous silica and largely crystalline hafnia", "design": {"dopant": "Nb", "codopant": "Y", "share": 50}, "added_cations_1e14_per_cm2": {"Nb": 3.63, "Y": 3.63}, "method": "Learned potentials made this structure. NEP89 quenched the two films, and PET-MAD relaxed them, and then, with every mass set to 25 u, melted the middle of the stack at 5000 K, held it at 3200 K for 4.5 ps, cooled it to 1400 K in 9 ps and then to 100 K, and relaxed it. r²SCAN at 500 eV (PAW, Γ point, dipole correction) then relaxed it for up to 12 steps, towards 0.12 eV/Å. Atoms tagged 0 stayed where the potentials put them, and those tagged 2 moved as one body. The undoped stacks' and crystalline oxides' values were calculated beforehand in the DFT code, with the same PAW files. A threshold shift is the vacuum step of a blank, which is the same stack with a layer of HfO₂, less this stack's.", "check_against_measurements": "This method missed its check: for six elements, differences between mean shifts were 0.32 V off, where 0.25 was allowed and predicting no change gives 0.44. That supports a large change's direction, and not its size. The other quantities are unchecked. No measured shift was compared for Nb. Measured with Y alone, in other stacks: −0.14 V for 0.1 nm of its oxide, and −0.22 V for 0.7 nm (Zheng et al., IEEE Transactions on Electron Devices, 2022).", "limits": "There is no silicon channel, gate metal or fixed charge, and the layer was put at the interface by hand. The potentials have no explicit long-range electrostatics. PET-MAD's energies favour large dipoles more than r²SCAN's do, so it probably exaggerates differences between layers. The slab's free faces can set its gap. The melt's height is fixed by an assumed volume for each oxide, which the added thickness mostly repeats.", "note": "This is one small glass. Its step scatters from glass to glass by 0.6 to 1.2 V, depending on the layer, so only the mean of many is a prediction. A state's shares are as the DFT code divides it among the atoms, and another division would give other shares.", "zero_of_the_shifts": "The blank only adds HfO₂ to HfO₂, which should shift nothing, yet its vacuum step lies 0.26 ± 0.05 V from that of the stack with no layer, for an unknown cause. So the zero of these shifts is unsure by about that much, and those from the blank were mostly more negative than the measured ones. This layer's mean shift is negative from the blank and positive from the stack with no layer, so the calculation doesn't show which way it moves a threshold.", "threshold_shift_of_all_cells_V": {"mean": -0.158, "standard_error": 0.061, "cells": 126, "mean_from_the_stack_with_no_layer": 0.104}, "r2SCAN": {"vacuum_step_hafnia_less_silica_eV": -1.421, "slab_gap_eV": 3.472, "highest_filled_state_shares": {"O": 0.93, "Si": 0.0, "Hf": 0.04, "Y": 0.02, "Nb": 0.0}, "lowest_empty_state_shares": {"O": 0.31, "Si": 0.02, "Hf": 0.06, "Y": 0.0, "Nb": 0.61}, "threshold_shift_V": -0.223, "largest_force_left_eV_per_angstrom": 0.101, "dopants": {"Nb": {"effective_coordination_number": 4.24, "oxygen_bond_angstrom": 1.907, "share_of_its_oxygens_on_Si": 0.29, "share_of_its_oxygens_on_Hf": 0.59}, "Y": {"effective_coordination_number": 4.67, "oxygen_bond_angstrom": 2.225, "share_of_its_oxygens_on_Si": 0.41, "share_of_its_oxygens_on_Hf": 0.71}}, "Si_O_Si_bridges": 40, "oxygens_on_one_Si": 15, "O_O_bonds": 0}, "structure_from_the_learned_potentials": {"cell_angstrom": [10.5, 10.5, 29.0], "elements": "O Si Si O O Si Si O O Si O O Si O O O O O Si O O O O O O O O O Si O O Si O O O Si Si O O O Si O O O Si O O Si O O Si Si Si O Si O O O O Si O O Si Si Si O Si Si O O O O O O Hf O Hf Hf O O O O Hf Hf O Hf O O O O O O Hf Hf O O Hf Hf O O Hf O O Hf Hf O O O O Hf Hf O O Hf O O Hf O O O O O Hf O O Hf O Hf O Hf O O O O Hf O O O Hf O O O O Hf O O Y O Nb O O Nb Y O O O Y O O O Y O Nb O O O O Nb", "tags": "011101000001011010001111010101010000000011110111101000111001010111011001112211222121221112221211221122122221111211211122121212111222221211221121111111111111111111111111", "positions_angstrom": [[0.079, 10.281, 7.421], [7.293, 1.347, 13.677], [5.898, 6.035, 9.702], [0.712, 3.517, 9.528], [1.404, 2.57, 7.217], [7.035, 3.545, 8.837], [5.028, 10.358, 6.785], [2.867, 2.865, 5.107], [10.083, 4.404, 7.441], [9.795, 4.608, 5.829], [2.537, 8.238, 8.189], [8.805, 0.982, 13.265], [1.362, 2.436, 5.596], [3.247, 6.97, 12.45], [4.651, 1.36, 11.507], [9.0, 10.304, 5.262], [6.284, 7.601, 9.441], [5.268, 10.115, 8.364], [1.043, 3.939, 8.017], [8.203, 4.44, 5.478], [8.532, 9.287, 9.147], [6.311, 5.706, 11.261], [0.871, 0.81, 13.091], [2.96, 10.04, 11.982], [4.459, 1.349, 6.482], [0.878, 8.508, 12.996], [0.972, 0.906, 5.205], [6.561, 9.644, 10.975], [0.024, 10.211, 5.783], [4.971, 5.16, 14.55], [4.045, 9.175, 6.252], [5.465, 2.744, 11.564], [6.815, 3.069, 7.261], [0.403, 8.743, 5.262], [2.076, 5.134, 7.622], [9.358, 0.05, 8.473], [3.682, 5.298, 7.844], [0.218, 3.483, 5.069], [10.279, 6.094, 5.379], [7.656, 1.917, 5.142], [7.477, 6.392, 12.189], [10.008, 2.576, 11.543], [6.401, 0.027, 13.921], [4.438, 3.799, 12.349], [0.621, 7.326, 6.002], [4.336, 5.573, 9.344], [6.7, 2.437, 12.596], [7.448, 8.581, 10.19], [8.184, 7.523, 11.246], [2.228, 7.192, 5.792], [1.717, 9.888, 12.999], [4.264, 2.882, 5.953], [7.805, 0.562, 6.007], [8.265, 0.832, 7.552], [9.904, 2.611, 9.969], [5.98, 3.064, 10.023], [6.866, 5.154, 8.745], [6.435, 10.212, 6.003], [4.238, 3.925, 7.21], [10.124, 1.853, 12.976], [4.31, 6.599, 7.09], [10.117, 3.227, 13.874], [3.308, 7.849, 6.801], [3.913, 4.098, 13.888], [1.0, 8.329, 8.656], [10.008, 1.072, 9.509], [7.058, 3.302, 5.69], [9.868, 4.826, 13.599], [0.638, 8.912, 10.003], [5.545, 3.432, 5.073], [0.199, 7.421, 7.587], [8.51, 3.193, 9.405], [6.892, 7.573, 20.299], [1.647, 6.836, 19.757], [4.187, 3.829, 22.406], [0.305, 3.832, 23.88], [8.468, 8.931, 19.74], [5.335, 8.971, 19.742], [5.603, 5.584, 21.923], [3.073, 5.579, 22.117], [2.747, 0.328, 23.928], [9.321, 0.204, 16.156], [6.851, 2.078, 23.506], [8.74, 5.602, 16.817], [8.324, 5.58, 22.118], [6.852, 9.078, 23.506], [1.66, 4.335, 19.618], [0.487, 5.575, 12.696], [4.181, 3.846, 20.325], [7.996, 7.328, 23.93], [5.556, 3.832, 23.878], [5.6, 2.082, 21.92], [3.112, 9.179, 16.295], [1.602, 9.077, 23.507], [9.338, 8.954, 18.015], [6.894, 1.655, 18.369], [1.602, 5.578, 23.508], [4.188, 7.33, 22.407], [6.822, 9.407, 18.534], [7.234, 2.084, 15.129], [1.602, 2.078, 23.506], [0.306, 0.332, 23.879], [2.489, 4.85, 14.248], [9.439, 3.829, 22.406], [9.438, 7.331, 22.406], [0.305, 7.334, 23.882], [0.351, 2.083, 21.922], [0.217, 5.673, 17.582], [1.23, 10.391, 19.583], [3.325, 1.984, 16.678], [3.285, 5.543, 19.512], [3.074, 9.078, 22.118], [9.623, 7.37, 20.363], [6.822, 3.029, 16.732], [7.997, 0.328, 23.928], [9.622, 3.808, 20.304], [8.574, 2.312, 19.35], [10.301, 1.77, 18.475], [2.746, 7.326, 23.93], [3.073, 2.081, 22.117], [4.008, 7.444, 20.306], [8.324, 9.08, 22.118], [0.189, 10.478, 17.526], [2.748, 3.828, 23.931], [6.912, 4.983, 16.122], [9.437, 0.33, 22.405], [4.966, 3.054, 17.473], [5.137, 2.237, 19.487], [4.726, 0.329, 20.283], [4.187, 0.33, 22.405], [5.555, 0.333, 23.878], [0.353, 5.584, 21.923], [8.324, 2.08, 22.116], [5.555, 7.332, 23.881], [2.186, 8.722, 19.385], [0.352, 9.082, 21.922], [8.806, 0.377, 20.264], [1.917, 0.521, 16.622], [6.852, 5.578, 23.507], [5.602, 9.082, 21.923], [3.888, 9.049, 18.299], [6.904, 3.665, 19.979], [7.998, 3.828, 23.93], [0.006, 5.61, 19.688], [6.72, 7.094, 13.476], [8.55, 3.604, 17.547], [1.448, 2.142, 19.884], [1.499, 8.7, 17.52], [1.716, 5.343, 16.296], [7.697, 7.32, 16.13], [3.004, 5.789, 17.518], [1.798, 6.826, 13.374], [4.322, 0.567, 13.706], [8.447, 5.265, 12.879], [3.268, 1.83, 18.725], [8.337, 5.827, 18.845], [7.631, 9.568, 16.466], [2.618, 9.759, 14.394], [9.984, 5.41, 15.147], [4.894, 7.904, 15.739], [4.584, 9.995, 10.362], [1.945, 3.532, 16.493], [6.778, 5.606, 19.953], [4.389, 0.313, 16.058], [2.064, 7.122, 15.32], [5.389, 5.733, 18.86], [3.915, 2.626, 14.646], [6.047, 6.6, 15.16]]}, "structure_after_r2SCAN": {"cell_angstrom": [10.5, 10.5, 29.0], "elements": "O Si Si O O Si Si O O Si O O Si O O O O O Si O O O O O O O O O Si O O Si O O O Si Si O O O Si O O O Si O O Si O O Si Si Si O Si O O O O Si O O Si Si Si O Si Si O O O O O O Hf O Hf Hf O O O O Hf Hf O Hf O O O O O O Hf Hf O O Hf Hf O O Hf O O Hf Hf O O O O Hf Hf O O Hf O O Hf O O O O O Hf O O Hf O Hf O Hf O O O O Hf O O O Hf O O O O Hf O O Y O Nb O O Nb Y O O O Y O O O Y O Nb O O O O Nb", "tags": "011101000001011010001111010101010000000011110111101000111001010111011001112211222121221112221211221122122221111211211122121212111222221211221121111111111111111111111111", "positions_angstrom": [[0.079, 10.281, 7.421], [7.364, 1.514, 13.553], [5.906, 6.063, 9.646], [0.734, 3.515, 9.52], [1.404, 2.57, 7.217], [7.064, 3.621, 8.778], [5.028, 10.358, 6.785], [2.867, 2.865, 5.107], [10.083, 4.404, 7.441], [9.795, 4.608, 5.829], [2.537, 8.238, 8.189], [8.865, 1.103, 13.176], [1.362, 2.436, 5.596], [3.241, 7.122, 12.086], [4.728, 1.405, 11.391], [9.0, 10.304, 5.262], [6.253, 7.646, 9.437], [5.268, 10.115, 8.364], [1.043, 3.939, 8.017], [8.203, 4.44, 5.478], [8.536, 9.271, 9.08], [6.376, 5.692, 11.176], [0.931, 0.936, 12.938], [2.981, 10.137, 11.797], [4.459, 1.349, 6.482], [0.926, 8.631, 12.859], [0.972, 0.906, 5.205], [6.652, 9.65, 10.983], [0.024, 10.211, 5.783], [5.021, 5.362, 14.311], [4.045, 9.175, 6.252], [5.49, 2.816, 11.42], [6.815, 3.069, 7.261], [0.403, 8.743, 5.262], [2.076, 5.134, 7.622], [9.358, 0.05, 8.473], [3.682, 5.298, 7.844], [0.218, 3.483, 5.069], [10.279, 6.094, 5.379], [7.656, 1.917, 5.142], [7.543, 6.407, 12.066], [9.969, 2.707, 11.498], [6.507, 0.19, 13.91], [4.467, 3.903, 12.141], [0.621, 7.326, 6.002], [4.347, 5.577, 9.333], [6.744, 2.532, 12.431], [7.483, 8.584, 10.145], [8.276, 7.483, 11.093], [2.228, 7.192, 5.792], [1.762, 10.011, 12.83], [4.264, 2.882, 5.953], [7.805, 0.562, 6.007], [8.265, 0.832, 7.552], [9.893, 2.651, 9.929], [5.978, 3.135, 9.898], [6.876, 5.227, 8.648], [6.435, 10.212, 6.003], [4.238, 3.925, 7.21], [10.185, 1.974, 12.906], [4.31, 6.599, 7.09], [10.244, 3.35, 13.797], [3.308, 7.849, 6.801], [3.973, 4.283, 13.666], [1.002, 8.32, 8.658], [9.971, 1.096, 9.515], [7.058, 3.302, 5.69], [9.972, 4.928, 13.429], [0.598, 8.927, 9.98], [5.545, 3.432, 5.073], [0.199, 7.421, 7.587], [8.527, 3.274, 9.358], [6.957, 7.945, 20.028], [1.71, 7.192, 19.506], [4.257, 4.209, 22.128], [0.375, 4.212, 23.602], [8.53, 9.295, 19.446], [5.407, 9.336, 19.457], [5.672, 5.964, 21.645], [3.142, 5.959, 21.84], [2.817, 0.708, 23.65], [9.375, 0.552, 15.899], [6.92, 2.458, 23.228], [8.823, 5.91, 16.568], [8.394, 5.959, 21.84], [6.921, 9.457, 23.228], [1.723, 4.7, 19.377], [0.518, 5.667, 12.434], [4.254, 4.215, 20.05], [8.066, 7.707, 23.652], [5.626, 4.212, 23.6], [5.67, 2.462, 21.642], [3.182, 9.412, 16.088], [1.672, 9.456, 23.229], [9.413, 9.29, 17.742], [6.966, 2.003, 18.164], [1.671, 5.958, 23.23], [4.258, 7.709, 22.129], [6.883, 9.748, 18.228], [7.304, 2.367, 14.93], [1.671, 2.458, 23.228], [0.375, 0.712, 23.601], [2.543, 5.024, 13.976], [9.508, 4.209, 22.128], [9.507, 7.71, 22.128], [0.375, 7.713, 23.604], [0.42, 2.462, 21.644], [0.282, 6.012, 17.341], [1.289, 10.75, 19.312], [3.389, 2.248, 16.444], [3.348, 5.906, 19.248], [3.144, 9.458, 21.84], [9.683, 7.746, 20.089], [6.89, 3.327, 16.513], [8.067, 0.707, 23.65], [9.679, 4.183, 20.036], [8.667, 2.674, 19.083], [10.375, 2.124, 18.198], [2.816, 7.706, 23.652], [3.143, 2.46, 21.839], [4.078, 7.814, 20.04], [8.393, 9.459, 21.84], [0.25, 10.827, 17.255], [2.817, 4.208, 23.653], [6.969, 5.272, 15.913], [9.507, 0.71, 22.127], [5.029, 3.365, 17.211], [5.203, 2.595, 19.228], [4.808, 0.69, 20.015], [4.256, 0.709, 22.127], [5.625, 0.713, 23.601], [0.422, 5.963, 21.645], [8.393, 2.46, 21.838], [5.624, 7.712, 23.603], [2.236, 9.076, 19.142], [0.422, 9.462, 21.644], [8.894, 0.734, 19.986], [1.968, 0.818, 16.349], [6.922, 5.958, 23.229], [5.672, 9.462, 21.645], [3.941, 9.387, 18.059], [6.968, 4.048, 19.7], [8.067, 4.208, 23.652], [0.074, 5.979, 19.424], [6.781, 7.234, 13.268], [8.629, 3.931, 17.299], [1.522, 2.501, 19.605], [1.55, 8.999, 17.282], [1.764, 5.614, 16.052], [7.769, 7.586, 15.851], [3.052, 6.12, 17.274], [1.849, 6.923, 13.086], [4.397, 0.72, 13.559], [8.496, 5.3, 12.795], [3.337, 2.157, 18.482], [8.404, 6.206, 18.558], [7.709, 9.844, 16.14], [2.686, 9.938, 14.205], [10.132, 5.617, 14.928], [4.929, 8.126, 15.512], [4.657, 9.954, 10.342], [2.038, 3.813, 16.276], [6.85, 5.979, 19.689], [4.444, 0.544, 15.85], [2.156, 7.288, 15.024], [5.467, 6.118, 18.587], [3.989, 2.821, 14.435], [6.09, 6.814, 14.955]]}, "run_times": ["melt and quench of 2 cells with the learned potential PET-MAD, 64 runs (168 atoms): 2,430 to 6,181 s each on 4 vCPUs (AMD EPYC, Intel Xeon).", "r²SCAN relaxation, 128 runs (168 atoms): 105 to 1,023 s each on 16 vCPUs (AMD EPYC, Intel Xeon).", "HSE06 single point, 4 runs (168 atoms): 433 to 1,474 s each on 16 vCPUs (AMD EPYC, Intel Xeon)."]}